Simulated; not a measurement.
{"formula": "Ru2NbAl", "space_group": "Fm-3m", "property": "surface energy and work function", "of": {"face": "(1 1 1)", "terminations": ["half a plane of Ru, with Al at 0.89 Å beneath it as cut", "half a plane of Ru, with Nb at 0.89 Å beneath it as cut"]}, "method": {"name": "r²SCAN on a slab", "program": "dft", "known_error": "In our r²SCAN tests, work functions were 0.2 eV too low on average and up to 0.7 (37 faces of 16 crystals), and five elements' mean surface energies within 21% of measurement; compounds' are untested."}, "notes": ["The surface stress is rough: in our test on one face of a metal, it went from 0.8 to 1.9 N/m with the mesh and the thickness.", "The cut leaves half of one plane on each side, and a face that ends in a whole plane can have very different values.", "The cut breaks 18.3 Nb–Al (3.08 Å), 18.3 Ru–Al (2.66 Å), 18.3 Ru–Nb (2.66 Å) and 18.3 Ru–Ru (3.08 Å) bonds per nm², for the two new faces together.", "The slab's two sides differ, so its energy and stress are their means, and any pair of numbers is in the order of the terminations.", "The slab is bare and stoichiometric. A learned potential (PET-OMat) chose its cut and starting positions, from which r²SCAN relaxed it, with its middle held. A reconstruction may have been missed, and no other thickness was tried."], "structure": {"cell": {"a": 6.154}, "sites": [["Ru", "8c", 0.25, 0.25, 0.25], ["Nb", "4a", 0, 0, 0], ["Al", "4b", 0.5, 0.5, 0.5]], "relaxed_in": "r²SCAN", "starting_structure": "a measured one from the Crystallography Open Database", "slab": {"atoms": 32, "thickness_A": 14.2, "surface_cell": {"a": 4.35, "b": 7.54, "gamma": 90.0}}}, "values": {"mean_surface_energy_J_per_m2": 3.33, "work_function_eV": [4.58, 3.97], "mean_tensile_surface_stress_averaged_over_directions_N_per_m": 2.8, "outer_atoms_move_out_from_slab_middle_A": [{"Ru": -0.29}, {"Ru": -0.28}]}, "ground_state": {"method": "r²SCAN", "program": "dft", "energy_above_hull_meV_per_atom": 0, "magnetic_order": "none"}, "notes_on_the_results": {"notes": ["Another cut of this face gives 3.37 J/m², as the mean of its two sides.", "Another cut of this face gives 3.33 J/m²."]}, "run_times": {"this_property": ["The learned potential PET-OMat, first guess at the structure, which DFT may not use (4 atoms): 9 s on 4 vCPUs (AMD EPYC).", "The learned potential PET-OMat, screening and relaxations of candidate slabs, 3 runs (at most 112 atoms): from 19 s (1 face) to 61 s (8 faces) on 16 vCPUs, summing to 1.8 min.", "r²SCAN relaxation in a fixed cell, 6 runs (cell with vacuum): from 16 s (16 atoms, 81 k-points, 5 steps) to 78 s (32 atoms, 45 k-points, 6 steps) on 16 vCPUs (AMD EPYC), summing to 3.8 min.", "r²SCAN single point, 6 runs: from 16 s (20 atoms, 169 k-points, cell with vacuum) to 1.8 min (32 atoms, 104 k-points, cell with vacuum) on 16 vCPUs, summing to 5.1 min.", "r²SCAN single point, 5 runs: from 15 s (4 atoms, 3,211 k-points) to 58 s (4 atoms, 3,510 k-points) on 4 vCPUs (AMD EPYC), summing to 3.2 min.", "Together these used 3.1 vCPU-hours.", "These runs were for 6 cuts of its faces together."]}}